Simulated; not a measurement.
{"formula": "Mg2Pd5SnSi2", "space_group": "P4/mbm", "property": "optical response and colour of a metal", "method": {"name": "r²SCAN", "program": "dft", "known_error": "In our tests on 21 metals, its reflectance near 633 nm missed the measured one by 4 percentage points in the median, but by 19 to 28 in copper, TiN and AuAl₂, and in an earlier test by 38 in VN."}, "notes": ["The spectrum is that of independent particles, without local fields or spin–orbit coupling. The free electrons' damping isn't calculated, but taken as 0.1 eV. The transitions between bands are smeared by 0.1 eV, and their lifetimes, which would smooth peaks and dips, are left out.", "A reflectance is a flat surface's at normal incidence, and the colour is that of its mirror reflection in daylight. They and ε are means over polarisations. The film is free-standing and has that mean ε, and the sunlight is AM1.5G. The sphere is far smaller than the wavelength, and a value for a range is a mean over photon energy.", "The lowest plasmon is taken as the first energy at which ε₁ rises through zero with an ε₂ under 2, or under 5 if that zero is sharp. The strongest peak of energy loss can lie far higher. Over 8 eV ε₁ often grazes zero, so the plasmon can be many eV wide, and another zero could have counted. Its energy hasn't been tested against measurement."], "values": {"unscreened_plasma_energy_of_free_electrons_eV": 3.93, "least_unscreened_plasma_energy_over_polarisations_eV": 3.46, "polarisation_of_plasmon_and_onset": "along c", "lowest_plasmon_eV": 17.38, "interband_onset_eV": null, "reflectance_percent": {"450 nm": 47, "550 nm": 58, "633 nm": 63, "650 nm": 63}, "permittivity_at_633_nm": {"ε1": -9.3, "ε2": 15}, "interband_ε2": {"0.5 eV": 101, "0.75 eV": 51, "1 eV": 45, "1.25 eV": 32, "1.5 eV": 23, "2 eV": 14, "3 eV": 8.2, "5 eV": 6.6}, "plasmonic_quality_−ε1/ε2_at_633_nm": 0.62, "colour_CIELAB": {"L*": 81, "a*": 1, "b*": 10, "C*": 10}, "sunlight_absorbed_by_an_opaque_piece_percent": 36, "daylight_through_a_10_nm_film_percent": 33, "width_of_hyperbolic_range_eV": 0.0, "absorption_of_a_small_sphere_in_water_um2_per_um3": {"400 to 700 nm": 23, "700 to 1350 nm": 4.8}, "mean_interband_ε2_from_800_to_2500_nm": 45}, "structure": {"cell": {"a": 9.661, "c": 3.496}, "sites": [["Mg", "4g", 0.1717, 0.6717, 0], ["Pd", "2c", 0, 0.5, 0.5], ["Pd", "8j", 0.0752, 0.2104, 0.5], ["Sn", "2a", 0, 0, 0], ["Si", "4g", 0.3742, 0.8742, 0]], "relaxed_in": "r²SCAN", "starting_structure": "a calculated one from the Alexandria database"}, "ground_state": {"method": "r²SCAN", "program": "dft", "energy_above_hull_meV_per_atom": 69, "magnetic_order": "none"}, "notes_on_the_results": {"notes": ["The free electrons' plasma energy is 3.93 eV (3.5 across c and 4.7 along c). The plasmon is given for light polarised along c, where the crystal conducts best. That polarisation's ε₁ first rises through zero at 4.45 eV, but with an ε₂ of 6.1 that is too damped to count as a plasmon. The lowest zero that is sharp, or has little loss, is the plasmon at 17.38 eV.", "For light polarised along c, the ε₂ of the transitions between bands is already over 1 at 0.3 eV, the lowest energy that is looked at, so no onset is given. A clear window, in which it stays under 1 just above the plasmon, is looked for only where the plasmon lies under 5 eV.", "At 633 nm, by axis, ε is −6.1 + 13i across c and −16 + 20i along c. Depending on the polarisation, it reflects 58% across c and 72% along c, a contrast of 14 points.", "The absorption of a small sphere of it in water has no strong, clear peak between 0.5 and 5 eV, but rises to 62 μm² per μm³ by 5 eV. The sphere's plasmon needs ε₁ near −3.5 and a small ε₂.", "From 4.81 eV to 6.13 eV, ε₁ is negative for one polarisation and positive for another, and that is the widest of several such stretches. But to count as hyperbolic it has to be larger in size than ε₂ in both, and no such range is 0.05 eV wide. Within that stretch it comes nearest at 5.00 eV, where ε is 0.64 + 6.4i across c and −1.0 + 7.1i along c."]}, "run_times": {"this_property": ["r²SCAN single point with independent-particle optics (20 atoms, 224 k-points, 112-point k-mesh for the optics, 283 bands, k·p interpolation between the k-points): 4.5 min on 4 vCPUs (Intel Xeon)."]}}